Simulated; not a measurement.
{"formula": "In2AlSbSe6", "space_group": "C2/c", "property": "Mössbauer parameters", "of": {"nucleus": "121Sb"}, "method": {"name": "r²SCAN+rVV10", "program": "dft", "known_error": "In our tests its isomer shifts missed 16 measured ones by 0.5 mm/s on average, and its quadrupole couplings missed 83 measured ones of various elements, three of them Sb's, by 10% in the median."}, "notes": ["The parameters are for atoms at rest. Velocities are for the γ ray of 37.13 keV. The coupling is eQVzz, for the ground level's tabulated quadrupole moment Q of −543 mb (Stone, IAEA, INDC(NDS)-0833, 2021).", "The isomer shift is against InSb, from the density at the nucleus by a straight line that is fitted to the measured shifts of 16 sites. In our tests that line put InSb itself at +0.47 mm/s, and not at zero. How well it ranks similar crystals hasn't been tested.", "Spin–orbit coupling is left out, which can move the gradients at and beside In and Sb. In our tests it moved some heavy elements' by next to nothing, and Bi's in Bi₂Se₃ by over half.", "The remaining notes are on the crystal's structure and ground state.", "The gap in r²SCAN+rVV10 is typically 20 to 30% too narrow, by our tests."], "structure": {"cell": {"a": 13.635, "b": 13.638, "c": 7.007, "beta": 112.85}, "sites": [["In", "8f", 0.0867, 0.0935, 0.1236], ["Al", "4e", 0, 0.6721, 0.25], ["Sb", "4e", 0, 0.4201, 0.25], ["Se", "8f", 0.1235, 0.4399, 0.6858], ["Se", "8f", 0.1279, 0.0813, 0.5261], ["Se", "8f", 0.1307, 0.2669, 0.0631]], "relaxed_in": "r²SCAN+rVV10", "starting_structure": "a calculated one from the Alexandria database"}, "values": {"sites": {"Sb": {"isomer_shift_mm_per_s": -6.94, "quadrupole_coupling_mm_per_s": 3.32, "Vzz_1e21_V_per_m2": -7.57, "asymmetry": 0.47, "Vzz_axis": "along b"}}}, "ground_state": {"method": "r²SCAN+rVV10", "program": "dft", "energy_above_hull_meV_per_atom": 85, "magnetic_order": "none"}, "notes_on_the_results": {"notes": ["By Löwdin's projections, Sb's valence shell holds 1.92 s and 2.40 p electrons, of which the p orbital along the axis of Vzz holds 0.84 electrons, and the two across it 0.78 each on average. These counts move charge from anions to cations, so they compare only between sites with like neighbours, and to about 0.03 electron. In our tests an imbalance of under 0.2 electron followed the gradient poorly. In a few test crystals an s electron was worth about −19 mm/s of shift, and a p electron +1."]}, "run_times": {"this_property": ["r²SCAN+rVV10 single point with electric field gradients (20 atoms, 75 k-points): 24 s on 16 vCPUs (AMD EPYC).", "r²SCAN+rVV10 single point (20 atoms, 75 k-points): 29 s on 16 vCPUs (AMD EPYC).", "Together these used 14 vCPU-minutes."]}}